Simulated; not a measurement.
{"formula": "K6OS2", "space_group": "P2_1/c", "property": "electric field gradients and quadrupole couplings", "method": {"name": "r²SCAN+rVV10", "program": "dft", "known_error": "In our tests on 74 crystals, 83 quadrupole couplings of various elements lay typically 10% from the measured ones, and within 25% four times in five, though small ones can be far off."}, "notes": ["The gradients are for atoms at rest. Vzz is the tensor's principal value of largest size. A coupling is the size of eQVzz/h, for the isotope's tabulated quadrupole moment Q (Stone, IAEA, INDC(NDS)-0833, 2021). A site's number counts its element's sites in the structure's order.", "The remaining notes are on the crystal's structure and ground state.", "The gap in r²SCAN+rVV10 is typically 20 to 30% too narrow, by our tests."], "caution": "Some of these results are doubtful; see the notes after them.", "structure": {"cell": {"a": 6.328, "b": 8.52, "c": 11.252, "beta": 119.19}, "sites": [["K", "4e", 0.1657, 0.0355, 0.2493], ["K", "4e", 0.1823, 0.7175, 0.057], ["K", "4e", 0.3796, 0.1401, 0.0482], ["O", "2a", 0, 0, 0], ["S", "4e", 0.2913, 0.1049, 0.7286]], "relaxed_in": "r²SCAN+rVV10", "starting_structure": "a calculated one from the Alexandria database"}, "values": {"sites": {"K1": {"Vzz_1e21_V_per_m2": 2.28, "asymmetry": 0.22, "Vzz_axis": "at 83° to its shortest bond (to O)", "isotope": "39K", "quadrupole_coupling_size_MHz": 3.33, "highest_NQR_line_MHz": 1.68}, "K2": {"Vzz_1e21_V_per_m2": 5.92, "asymmetry": 0.67, "Vzz_axis": "at 77° to its shortest bond (to O)", "isotope": "39K", "quadrupole_coupling_size_MHz": 8.63, "highest_NQR_line_MHz": 4.63}, "K3": {"Vzz_1e21_V_per_m2": -1.46, "asymmetry": 0.76, "Vzz_axis": "at 37° to its shortest bond (to O)", "isotope": "39K", "quadrupole_coupling_size_MHz": 2.13, "highest_NQR_line_MHz": 1.17}, "O": {"Vzz_1e21_V_per_m2": -1.88, "asymmetry": 0.55, "isotope": "17O", "quadrupole_coupling_size_MHz": 1.16, "highest_NQR_line_MHz": 0.332}, "S": {"Vzz_1e21_V_per_m2": -2.29, "asymmetry": 0.89, "isotope": "33S", "quadrupole_coupling_size_MHz": 3.84, "highest_NQR_line_MHz": 2.16}}}, "ground_state": {"method": "r²SCAN+rVV10", "program": "dft", "energy_above_hull_meV_per_atom": 61, "magnetic_order": "none"}, "notes_on_the_results": {"notes": ["Where the asymmetry is near 1, Vzz's sign and axis say little."]}, "run_times": {"this_property": ["r²SCAN+rVV10 single point with electric field gradients (18 atoms, 72 k-points): 13 s on 16 vCPUs (Intel Xeon)."]}}